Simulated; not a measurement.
{"step": "CH3OH* → CH2OH* + H*", "covered_by": "(Cp)*, 3 in the cell, or 1.7 a nm²", "abbreviations": {"Cp": "cyclopentadienyl, C5H5"}, "face": "Rh(211)", "about": "Part of a network of reactions for the thermal atomic layer deposition of Rh on itself. The slab was cut from the crystal at rev-vdW-DF2's lattice (a = 3.811 Å), and is 8.4 Å thick, with its lowest 50% of atoms held. It has (111) terraces three atoms wide, between (100) steps. In rev-vdW-DF2's tests of this slab with Cl, CO and an adatom, a finer k-mesh than the energies' moved an energy of adsorption by up to 0.02 eV (1.3%), a wider cell (where the site was the same) by 0.006 eV (0.4%), and more held layers by 0.03 eV (1.7%), where the percentages are of those energies' mean size. The clean slab has no moment in rev-vdW-DF2, but r²SCAN+rVV10 has a magnetic state that is 2 meV an atom lower, which isn't used.", "method": "Plane-wave PAW DFT in our DFT code. rev-vdW-DF2 made the structures and vibrations, from starts that learned potentials proposed, and r²SCAN+rVV10, optB88-vdW and RPBE are single points on those structures. optB88-vdW is close kin to rev-vdW-DF2, so their agreement shows little. RPBE has no dispersion, so it binds large fragments too weakly, to the slab and to each other. A star marks what is adsorbed. Energies are electronic, with no zero-point energy unless they say so. PET-MAD ran with D3 dispersion. The slab is Rh120, with its lowest 60 atoms held, in a cell of 1.78 nm² by 25 Å, with a dipole correction. Its k-mesh is 2×2 shifted for structures and 2×2 shifted for energies, which are extrapolated from a Gaussian smearing of 0.2 eV. Each energy had a search for lower electronic states. rev-vdW-DF2's also tested for a magnet, and the other methods have spin only where it found one. In a bond or a structure the slab's atoms are marked (s) and the layer's (l), and z is from the slab's highest atom under the layer alone. Atoms count as bonded within 1.22 times the sum of their covalent radii plus 0.1 Å, and hollows of different stacking aren't told apart. Wavenumbers are with the slab held still, so by the reduced mass the stretch of a bond to one of its atoms is too low, by up to about half where that atom is much the lighter. The layer is held still too, so the stretch of a heavy atom's bond to one of its light atoms can be several times too low. The layer's copies are spectators, and whatever the equation names is added to them. Every structure has that same count, which stay whole on the slab but are arranged anew, and its energy is taken against the layer alone, as its own search arranged it, which needn't be the lowest way. What is added can squeeze the spectators into the rest of a small cell, which can cost more than on a wide face at this coverage. Only a metal atom that is added, bare or in a complex, may bond to spectators, and not if one of its ligands is their like. Any other bond to one counts as another species, and so as another step. Whether such a layer would form, or last at a process's temperature, isn't tested here. Each reactant and product is at its lowest found, in a cell of its own with the whole layer.", "the_layer_alone_in_rev-vdW-DF2": {"copies_by_their_bonds": {"C to 1 Rh (×5)": 3}}, "search": "The learned potential PET-MAD began 18 scans and 40 guesses with the bonds half made, tried tops in 80 further arrangements of the spectators, and refined the lowest. DFT tried 3 of its lowest paths, and a lower one may exist. Moves between sites, of the spectators too, are taken to be faster than the step.", "known_errors": ["Against 15 barriers of small molecules on Ru, Rh, Ir and NiAl, derived from measurements (three are those of functionals that match molecular beams, one of them RPBE), the mean absolute error was 0.41 eV (46% of the mean size) in rev-vdW-DF2, 0.50 (55%) in r²SCAN+rVV10, 0.35 (39%) in optB88-vdW and 0.16 (18%) in RPBE. On average rev-vdW-DF2 put the 7 from the gas 0.56 eV (77%) too low, the 5 splittings on the surface 0.29 eV (31%) too low and the 3 recombinations 0.28 eV (22%) too high. In rev-vdW-DF2, 29 differences between them of over 0.2 eV (0.87 on average) were 58% off, and 86% had the right sign. So rev-vdW-DF2 missed our pass mark (0.2 eV and 25%, with differences under 50% off and 85% right in sign). RPBE met it. Trends between faces are barely tested. No measured case had a halogen, a precursor or a large ligand, or was on Mo or a silicide.", "That check is of clean faces. Among spectators only two values were checked, water's binding among O on Ru and CO's barrier to burning among O on Rh (with 0.44 of a layer, against the measured 0.5), and the mean absolute error was 0.18 eV (20% of the mean size) in rev-vdW-DF2, 0.33 (37%) in r²SCAN+rVV10, 0.18 (21%) in optB88-vdW and 0.27 (30%) in RPBE. These are too few for a pass.", "A lower arrangement may exist. A fragment that is no step's reactant has seldom had such a start.", "Of 161 random states and tops on covered faces, a search twice as long from another seed found one lower by over 0.1 eV for 29 (18%), by 1.12 eV at most, and only a higher one for 25. It found one for 1 of the 2 that had none.", "In 14 random cases with no spin in the narrower cells, VASP's r²SCAN+rVV10 gave the saddles' heights over their two ends within 0.008 eV of this program's on average (1.0% of their mean size), and 0.04 eV at worst."], "outcome": "The top is a saddle that was converged on DFT's forces, with a negative curvature along its mode. DFT relaxations from its two sides gave the structures before and after it. Those could stop at 0.05 eV/Å, so either may be a shelf and no true minimum.", "top_above_the_reactants_eV": {"covered": {"rev-vdW-DF2": 0.51, "r²SCAN+rVV10": 0.47, "optB88-vdW": 0.63, "RPBE": 0.67, "range": "0.20 eV, 35% of their mean size (0.16 eV without RPBE)"}, "clean": {"rev-vdW-DF2": 0.46, "r²SCAN+rVV10": 0.42, "optB88-vdW": 0.57, "RPBE": 0.68}}, "top_above_the_free_molecule_eV": {"covered": {"rev-vdW-DF2": -0.2, "r²SCAN+rVV10": -0.39, "optB88-vdW": -0.13, "RPBE": 0.71, "range": "1.10 eV, 308% of their mean size (0.26 eV without RPBE)", "signs": "differ, but only by RPBE's"}, "clean": {"rev-vdW-DF2": -0.36, "r²SCAN+rVV10": -0.57, "optB88-vdW": -0.28, "RPBE": 0.48}}, "top_above_the_products_eV": {"covered": {"rev-vdW-DF2": 0.91, "r²SCAN+rVV10": 0.96, "optB88-vdW": 0.95, "RPBE": 0.94, "range": "0.05 eV, 5% of their mean size (0.05 eV without RPBE)"}, "clean": {"rev-vdW-DF2": 0.81, "r²SCAN+rVV10": 0.86, "optB88-vdW": 0.85, "RPBE": 0.84}}, "reaction_energy_eV": {"covered": {"rev-vdW-DF2": -0.4, "r²SCAN+rVV10": -0.49, "optB88-vdW": -0.32, "RPBE": -0.28, "range": "0.21 eV, 56% of their mean size (0.17 eV without RPBE)", "signs": "agree"}, "clean": {"rev-vdW-DF2": -0.35, "r²SCAN+rVV10": -0.45, "optB88-vdW": -0.28, "RPBE": -0.16}}, "rise_of_the_top_from_the_clean_face_eV": {"rev-vdW-DF2": 0.17, "r²SCAN+rVV10": 0.17, "optB88-vdW": 0.15, "RPBE": 0.24, "range": "0.09 eV, 49% of their mean size (0.02 eV without RPBE)", "signs": "agree"}, "rates": {"about": "By transition-state theory, at kT/h over the highest in free energy of the top and the two sides, with no tunnelling, diffusion or count of equivalent paths. Where two fragments meet, a constant is per site, and is to be multiplied by both coverages. The adsorbate's atoms vibrate harmonically on a rigid slab, with imaginary modes and those under 50 cm⁻¹ raised to that, which understates the entropy of what is loosely bound. They leave out the layer's own vibrations and the entropy of its arrangements.", "°C": [200, 300, 400], "forward": {"rev-vdW-DF2_zero_point_change_to_the_top_eV": -0.17, "rev-vdW-DF2_prefactor_over_the_top_at_300_°C_per_s": "8.4e+11", "log10_rate_constant_per_s": {"rev-vdW-DF2": [8.3, 8.9, 9.4], "r²SCAN+rVV10": [8.7, 9.3, 9.7], "optB88-vdW": [7.0, 7.8, 8.5], "RPBE": [6.6, 7.5, 8.2], "range": [2.1, 1.8, 1.5], "range_without_RPBE": [1.7, 1.5, 1.2]}}, "backward": {"rev-vdW-DF2_zero_point_change_to_the_top_eV": -0.02, "rev-vdW-DF2_prefactor_over_the_top_at_300_°C_per_s": "5.2e+12", "log10_rate_constant_per_s": {"rev-vdW-DF2": [3.2, 4.9, 6.1], "r²SCAN+rVV10": [2.7, 4.5, 5.7], "optB88-vdW": [2.8, 4.6, 5.8], "RPBE": [2.9, 4.6, 5.8], "range": [0.5, 0.4, 0.4], "range_without_RPBE": [0.5, 0.4, 0.4]}}, "from_the_gas": {"about": "Of an ideal gas that is trapped at every collision, and then either leaves or takes this step, on 15 sites a nm². It assumes a free way to where the path begins, which may be a ready hole in the layer, so the real chance may be orders of magnitude lower.", "collisions_per_site_and_s_at_10_Pa": [14000.0, 13000.0, 12000.0], "log10_chance_per_collision_if_the_way_in_is_free": {"rev-vdW-DF2": [-1.1, -1.6, -1.9], "r²SCAN+rVV10": [0.0, -0.2, -0.5], "optB88-vdW": [-1.8, -2.1, -2.4], "RPBE": [-10.8, -9.6, -8.7], "range": [10.8, 9.4, 8.2], "range_without_RPBE": [1.8, 1.9, 1.9]}}}, "in_rev-vdW-DF2": {"apart": {"CH3OH*": "O to 1 Rh", "CH2OH*": "C to 1 Rh; O to 1 Rh", "H*": "H to 2 Rh"}, "along_the_path": {"before": {"eV_against_the_top_on_the_structures_mesh": -0.46, "parting_C1–H4_Å": 1.11, "bonded": "O to 1 Rh"}, "top": {"eV_against_the_top_on_the_structures_mesh": 0.0, "parting_C1–H4_Å": 1.43, "bonded": "C to 1 Rh; H to 2 Rh; O to 1 Rh"}, "after": {"eV_against_the_top_on_the_structures_mesh": -0.75, "parting_C1–H4_Å": 3.38, "bonded": "C to 1 Rh; H to 2 Rh; O to 1 Rh"}}, "at_the_top": {"bonds_to_the_slab_Å": {"C1–Rh(s)": [2.21], "H4–Rh(s)": [1.72, 1.97], "O5–Rh(s)": [2.36]}, "own_bonds_Å": {"C1–H2": 1.1, "C1–H3": 1.1, "C1–O5": 1.42, "O5–H6": 1.0}, "bader_charge_e": -0.04, "bader_charges_e": {"C1": 0.34, "H2": 0.04, "H3": 0.06, "H4": 0.02, "O5": -1.04, "H6": 0.54}, "work_function_eV": {"the_layer_alone": 4.18, "with_it": 4.08}, "wavenumbers_cm-1": "783i 114 123 210 235 395 610 699 796 951 1062 1157 1306 1371 1552 2915 2972 3105", "to_the_nearest_spectators_Å": ["H6–H(l) 2.35", "H2–H(l) 3.11", "C1–H(l) 3.47"], "structure_Å": "C1 0.00 0.00 1.69; H2 0.96 -0.34 2.10; H3 -0.82 -0.35 2.33; H4 0.45 -0.46 0.40; O5 -0.06 1.42 1.62; H6 0.65 1.72 0.98; Rh(s) -1.19 -0.83 0.01; Rh(s) 1.03 -0.40 -1.48; Rh(s) -1.71 1.83 -0.02; H(l) 1.49 3.73 1.87; H(l) 2.57 -2.97 1.62; H(l) 0.21 -3.34 2.61"}}, "notes": ["Some of the clean face's values are from a cell of another width."], "doubts": ["The barrier to getting through the layer from the gas has no estimate here, and may be what limits this step."], "run_times": ["a search for a fragment's layers with the learned potential PET-MAD (220 atoms): 8,551 s on 16 vCPUs (AMD EPYC).", "anneals by molecular dynamics, and relaxations with a learned potential, and not DFT (150 atoms): 144 s on one shared H100.", "relaxations with a learned potential, and not DFT (150 atoms): 2 s on one shared H100.", "rev-vdW-DF2 relaxation of a slab in our DFT code, 5 runs (150 atoms): 359 to 1,028 s each on 16 vCPUs (AMD EPYC).", "rev-vdW-DF2 single point on a slab in our DFT code, with a search for lower electronic states, 4 runs (150 to 156 atoms): 117 to 636 s each on 16 vCPUs (AMD EPYC, Intel Xeon).", "a search for a fragment's poses with the learned potential PET-MAD (126 atoms): 472 s on 16 vCPUs (AMD EPYC).", "a search for a step's saddles with the learned potential PET-MAD, 2 runs (126 to 156 atoms): 1,304 to 1,683 s each on 16 vCPUs (AMD EPYC).", "a search for a fragment's poses among spectators with the learned potential PET-MAD (156 atoms): 583 s on 16 vCPUs (AMD EPYC).", "rev-vdW-DF2 search for a saddle and its ends in our DFT code, with the learned potential PET-MAD choosing the steps (156 atoms): 2,406 s on 16 vCPUs (Intel Xeon).", "r²SCAN+rVV10 single point on a slab in our DFT code, with a search for lower electronic states, 2 runs (150 to 156 atoms): 247 to 335 s each on 16 vCPUs (AMD EPYC).", "optB88-vdW single point on a slab in our DFT code, with a search for lower electronic states, 2 runs (150 to 156 atoms): 95 to 198 s each on 16 vCPUs (AMD EPYC, Intel Xeon).", "RPBE single point on a slab in our DFT code, with a search for lower electronic states, 2 runs (150 to 156 atoms): 78 to 84 s each on 16 vCPUs (AMD EPYC).", "rev-vdW-DF2 force constants of an adsorbate by finite differences in our DFT code (156 atoms): 3,571 s on 16 vCPUs (Intel Xeon)."]}